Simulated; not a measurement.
{"formula": "Sn(BF4)2", "space_group": "C2/m", "property": "refractive index and optical absorption", "method": {"name": "r²SCAN+rVV10 by independent particles, moved to HSE06's gap, without excitons, local fields, phonons or spin–orbit coupling", "program": "dft", "known_error": "In our tests on 54 crystals with direct gaps over 1.2 eV, it missed the refractive index measured below the gap by 3% on average, while Abbe numbers were about a quarter too high, and absorption near the edge was often only half the measured."}, "notes": ["The onsets rest on HSE06's gap, which is too narrow in such halides, and leave out excitons, which lower a real edge and so take back part of that error. In our tests on five, that gap lay from 1.5 eV under the measured edge of absorption to 0.3 above it.", "Coordinates of k are in the reciprocal axes of the conventional cell.", "The remaining notes are on the crystal's structure and ground state.", "The gap of a halide in r²SCAN+rVV10 is typically 25 to 35% too narrow, by our tests."], "caution": "Some of these results are doubtful; see the notes after them.", "structure": {"cell": {"a": 9.381, "b": 4.92, "c": 6.024, "beta": 113.25}, "sites": [["Sn", "2a", 0, 0, 0], ["B", "4i", 0.2057, 0, 0.6922], ["F", "4i", 0.1634, 0, 0.4424], ["F", "4i", 0.3686, 0, 0.8103], ["F", "8j", 0.1459, 0.2293, 0.7634]], "relaxed_in": "r²SCAN+rVV10", "starting_structure": "a calculated one from the Alexandria database"}, "values": {"refractive_index_at_long_wavelengths": 1.56, "electronic_permittivity": 2.43, "refractive_index_at_589_nm": 1.57, "refractive_index_at_589_nm_by_polarisation": {"at 47° from c": 1.56, "along b": 1.57, "at 24° from a": 1.59}, "birefringence_at_long_wavelengths": 0.023, "birefringence_at_589_nm": 0.024, "abbe_number": 47, "onset_of_direct_absorption_at_1_per_μm_eV": 6.69, "onset_above_band_gap_eV": 0.37, "onset_of_direct_absorption_at_10_per_μm_eV": 6.8, "direct_absorption_at_589_nm_per_μm": 0, "efficiency_of_an_ideal_solar_cell_0.5_μm_thick_by_direct_absorption_percent": 0.0}, "ground_state": {"method": "r²SCAN+rVV10", "program": "dft", "energy_above_hull_meV_per_atom": 0, "magnetic_order": "none"}, "notes_on_the_results": {"notes": ["Every transition is moved up by 1.01 eV, which makes the least direct gap 6.69 eV, as in HSE06. The band gap in HSE06 is 6.33 eV, and without phonons nothing is absorbed between the two.", "The transition across r²SCAN+rVV10's least direct gap, at the zone-boundary point k = (1, 0, 0), is allowed: its Kane energy 2|p|²/m is 2.67 eV, as a mean over polarisations.", "Some polarisation reaches 1 per μm at 6.69 eV, and at 6.85 eV all of them do, a spread of 0.15 eV. The first polarisation lies nearly perpendicular to the bc plane and the last at 11° from c, 89° apart.", "Up to 14 eV, the mean ε₂, smoothed, has 5 peaks, of which the lowest in energy and the most prominent are 4.2 at 7.1 eV, 3.5 at 8.6 eV, 1.4 at 10.5 eV and 0.44 at 12.9 eV.", "Spin–orbit coupling, which is left out, narrows the least direct gap by 0.07 eV, and may move the onsets by as much."]}, "run_times": {"this_property": ["HSE06 single point with band energies (11 atoms, 45 k-points, bands at 6 k-points): 10 s on 16 vCPUs (AMD EPYC).", "r²SCAN+rVV10 single point with independent-particle optics, 2 runs (11 atoms, 144 k-points): 12 s (1 k-point for the optics, 22 empty bands) and 5.3 min (32 empty bands) on 4 vCPUs (AMD EPYC).", "Together these used 25 vCPU-minutes."]}}